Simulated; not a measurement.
{"formula": "LaPdAgSn2", "space_group": "P4/nmm", "property": "plasma frequency and Fermi velocity", "method": {"name": "r²SCAN", "program": "The DFT code and BoltzTraP2 26.3.1", "known_error": "In our tests on 28 metals, its plasma frequencies missed the measured ones by 13% in the median and were mostly too high, most of all in the magnets Fe and FeSn, at 1.7 and 2.6 times the measured."}, "notes": ["BoltzTraP2 interpolated the bands from 228 irreducible k-points. The sums over the Fermi surface are at 300 K, without spin–orbit coupling. The plasma frequency is Drude's, unscreened. All electrons are taken to have one mean free path λ, which isn't calculated. Correlations that make electrons heavier are left out."], "structure": {"origin_choice": 2, "cell": {"a": 4.598, "c": 11.144}, "sites": [["La", "2c", 0.25, 0.25, 0.2517], ["Pd", "2c", 0.25, 0.25, 0.6237], ["Ag", "2a", 0.75, 0.25, 0], ["Sn", "2b", 0.75, 0.25, 0.5], ["Sn", "2c", 0.25, 0.25, 0.8577]], "relaxed_in": "r²SCAN", "starting_structure": "a calculated one from the Open Quantum Materials Database"}, "values": {"plasma_frequency_eV": 4.62, "rms_fermi_velocity_1e5_m_per_s": 7.19, "resistivity_times_mean_free_path_1e-16_ohm_m2": 17.4, "lowest_plasma_frequency_eV": 3.78, "highest_plasma_frequency_eV": 4.99, "resistivity_times_mean_free_path_along_best_axis_1e-16_ohm_m2": 14.6, "resistivity_times_mean_free_path_along_worst_axis_1e-16_ohm_m2": 27.6}, "ground_state": {"method": "r²SCAN", "program": "dft", "energy_above_hull_meV_per_atom": 0, "magnetic_order": "none"}, "notes_on_the_results": {"notes": ["The plasma frequency is 4.99 eV in the ab plane and 3.78 along c, with a root mean square of 4.62. On their own k-mesh, these sums have 0.37 states per eV and atom at the Fermi level.", "The resistivity times λ is 14.6 × 10⁻¹⁶ Ω m² in the ab plane and 27.6 along c, with a harmonic mean of 17.4."]}, "run_times": {"this_property": ["r²SCAN single point with band energies (10 atoms, 196 k-points, bands at 40 k-points): 21 s on 4 vCPUs (AMD EPYC).", "r²SCAN single point with band energies, 4 runs (10 atoms, 196 k-points): from 10 s (bands at 93 k-points) to 29 s (bands at 320 k-points) on 16 vCPUs (AMD EPYC), summing to 77 s.", "BoltzTraP2, band interpolation and Boltzmann transport, 3 runs (10 atoms, 5 bands): from 4 s (40 irreducible k-points) to 7 s (228 irreducible k-points) on 4 vCPUs (AMD EPYC), summing to 16 s.", "Together these used 23 vCPU-minutes."]}}